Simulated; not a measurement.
{"fragment": "N2", "formula": "N2", "covered_by": "Si*, 21 in the cell, or 16.9 a nm²", "face": "tetragonal MoSi₂(112)", "about": "Part of a network of reactions for the thermal atomic layer deposition of MoSi2 on itself. The slab was cut from the crystal at rev-vdW-DF2's lattice (a = 3.215, c = 7.867 Å), and is 8.3 Å thick, with its lowest 57% of atoms held and Si outermost. In rev-vdW-DF2 it had the lowest surface energy of 19 endings of 9 low-index faces that aren't polar, each in its smallest cell, at chemical potentials midway between those of the film's equilibria with its two neighbouring solids. In rev-vdW-DF2's tests of this slab with Cl, CO and an adatom, a finer k-mesh than the energies' moved an energy of adsorption by up to 0.02 eV (1.8%), a wider cell (where the site was the same) by 0.03 eV (2.3%), and more held layers by 0.09 eV (7.4%), where the percentages are of those energies' mean size. Its outer atoms shift off their symmetric places, in patterns that lie within 0.02 eV a cell of one another. The film is taken to be this form of the crystal, though it may grow in another, or be amorphous.", "method": "Plane-wave PAW DFT in our DFT code. rev-vdW-DF2 made the structures and vibrations, from starts that learned potentials proposed, and r²SCAN+rVV10, optB88-vdW and RPBE are single points on those structures. optB88-vdW is close kin to rev-vdW-DF2, so their agreement shows little. RPBE has no dispersion, so it binds large fragments too weakly, to the slab and to each other. A star marks what is adsorbed. Energies are electronic, with no zero-point energy unless they say so. PET-MAD ran with D3 dispersion. The slab is Mo24Si60, with its lowest 48 atoms held, in a cell of 1.24 nm² by 27.5 Å, with a dipole correction. Its k-mesh is 2×2 shifted for structures and 3×3 for energies, which are extrapolated from a Gaussian smearing of 0.2 eV. Each energy had a search for lower electronic states. rev-vdW-DF2's also tested for a magnet, and the other methods have spin only where it found one. In a bond or a structure the slab's atoms are marked (s) and the layer's (l), and z is from the slab's highest atom under the layer alone. Atoms count as bonded within 1.22 times the sum of their covalent radii plus 0.1 Å, and hollows of different stacking aren't told apart. Wavenumbers are with the slab held still, so by the reduced mass the stretch of a bond to one of its atoms is too low, by up to about half where that atom is much the lighter. The layer is held still too, so the stretch of a heavy atom's bond to one of its light atoms can be several times too low. The layer serves as the surface. Its atoms stay near their places in the lowest arrangement found in which all touch the slab, and none of the slab's moves by over about 1.8 Å. Each energy is taken against that layer alone. Whatever the equation names is added to the whole layer. Whether such a layer would form, or last at a process's temperature, isn't tested here.", "the_layer_alone_in_rev-vdW-DF2": {"copies_by_their_bonds": {"Si to 1 Si": 10, "Si to 1 Mo and 2 Si": 5, "Si to 1 Mo and 3 Si": 2, "no bond to the slab": 2, "Si to 1 Mo and 1 Si": 1, "Si to 1 Mo and 4 Si": 1}, "contacts_of_bonding_length_between_copies": {"Si–Si": 33}, "it_rebuilds_the_face": "It moves atoms of the slab by up to about 1.6 Å."}, "known_errors": ["Against 9 binding energies of H, O and small molecules on Ru, Rh and Ir, derived from measurements, the mean absolute error was 0.33 eV (29% of the mean size) in rev-vdW-DF2, 0.49 (43%) in r²SCAN+rVV10, 0.33 (29%) in optB88-vdW and 0.29 (25%) in RPBE. In rev-vdW-DF2, all of them were too strong. RPBE's error is mostly that of NH₃ and two alkanes, which it binds too weakly or not at all. In rev-vdW-DF2, 7 differences between them of over 0.2 eV (0.61 on average) were 25% off, and 100% had the right sign. So rev-vdW-DF2 missed our pass mark (0.2 eV and 25%, with differences under 50% off and 85% right in sign). Trends between faces are barely tested. No measured case had a halogen, a precursor or a large ligand, or was on Mo or a compound.", "That check is of clean faces. Among spectators only two values were checked, water's binding among O on Ru and CO's barrier to burning among O on Rh (with 0.44 of a layer, against the measured 0.5), and the mean absolute error was 0.18 eV (20% of the mean size) in rev-vdW-DF2, 0.33 (37%) in r²SCAN+rVV10, 0.18 (21%) in optB88-vdW and 0.27 (30%) in RPBE. These are too few for a pass.", "A lower arrangement may exist. A fragment that is no step's reactant has seldom had such a start.", "Of 161 random states and tops on covered faces, a search twice as long from another seed found one lower by over 0.1 eV for 29 (18%), by 1.12 eV at most, and only a higher one for 25. It found one for 1 of the 2 that had none.", "In 14 random cases with no spin in the narrower cells, VASP's r²SCAN+rVV10 gave the saddles' heights over their two ends within 0.008 eV of this program's on average (1.0% of their mean size), and 0.04 eV at worst."], "search": "The learned potential PET-MAD relaxed 40 starts, and then 16 changes to the lowest. Another learned potential relaxed the lowest again, with more starts. DFT relaxed 5 of the proposed structures.", "reaction": "N2(g) → N2*", "its_energy_eV": {"covered": {"rev-vdW-DF2": -0.14, "r²SCAN+rVV10": -0.14, "optB88-vdW": -0.18, "RPBE": 0.07, "range": "0.25 eV, 189% of their mean size (0.04 eV without RPBE)", "signs": "differ, but only by RPBE's"}, "clean": {"rev-vdW-DF2": -0.12, "r²SCAN+rVV10": -0.12, "optB88-vdW": -0.16, "RPBE": 0.06}}, "rise_from_the_clean_face_eV": {"rev-vdW-DF2": -0.02, "r²SCAN+rVV10": -0.02, "optB88-vdW": -0.02, "RPBE": 0.01, "range": "0.03 eV, of values near zero (0.00 eV without RPBE)", "signs": "too near zero to tell"}, "in_rev-vdW-DF2": {"bonded": "no bond to the slab", "bonded_on_the_clean_face": "no bond to the slab", "bonds_to_the_slab_Å": "none, and the nearest contact is 3.62 Å", "own_bonds_Å": {"N1–N2": 1.1}, "bader_charge_e": -0.03, "bader_charges_e": {"N1": -0.04, "N2": 0.01}, "work_function_eV": {"the_layer_alone": 4.61, "with_it": 4.61}, "wavenumbers_cm-1": "14i 35 42 53 71 2341", "structure_Å": "N1 0.00 0.00 4.37; N2 0.55 0.04 5.33"}, "doubts": ["Some of these results are doubtful; see the notes after them."], "notes_on_the_results": {"doubts": ["N2* moves distant atoms of the slab or the layer by up to 0.57 Å, so its energy may include a change of the face itself."]}, "run_times": ["a search for a fragment's layers with the learned potential PET-MAD (113 atoms): 2,237 s on 16 vCPUs (AMD EPYC).", "anneals by molecular dynamics, and relaxations with a learned potential, and not DFT (105 atoms): 147 s on one shared H100.", "relaxations with a learned potential, and not DFT, 2 runs (105 to 107 atoms): 1 to 9 s each on one shared H100.", "rev-vdW-DF2 relaxation of a slab in our DFT code, 10 runs (105 to 107 atoms): 69 to 750 s each on 16 vCPUs (AMD EPYC, Intel Xeon).", "rev-vdW-DF2 single point on a slab in our DFT code, with a search for lower electronic states, 6 runs (105 to 107 atoms): 18 to 1,124 s each on 16 vCPUs (AMD EPYC, Intel Xeon).", "a search for a fragment's poses with the learned potential PET-MAD (107 atoms): 258 s on 16 vCPUs (AMD EPYC).", "r²SCAN+rVV10 single point on a slab in our DFT code, with a search for lower electronic states, 3 runs (105 to 107 atoms): 295 to 324 s each on 16 vCPUs (Intel Xeon).", "optB88-vdW single point on a slab in our DFT code, with a search for lower electronic states, 3 runs (105 to 107 atoms): 35 to 183 s each on 16 vCPUs (AMD EPYC, Intel Xeon).", "RPBE single point on a slab in our DFT code, with a search for lower electronic states, 3 runs (105 to 107 atoms): 40 to 78 s each on 16 vCPUs (AMD EPYC, Intel Xeon).", "rev-vdW-DF2 force constants of an adsorbate by finite differences in our DFT code (107 atoms): 356 s on 16 vCPUs (Intel Xeon)."]}